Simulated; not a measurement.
{"formula": "Ca4IrO6", "space_group": "R-3c", "property": "barrier to an atom's migration", "of": {"atom": "O", "mechanism": "vacancy", "path": "the easiest"}, "method": {"name": "r²SCAN in a supercell, on paths from nudged elastic bands in the learned potential PET-OMat", "program": "The DFT code, with UPET 0.3.1 and ASE 3.30 for the paths"}, "notes": ["The barrier is the least energy, above the lowest form of one isolated vacancy, at which the hops that were found join into an endless path. The energy to make the vacancy, its binding to other defects, and zero-point motion are left out.", "The supercell has 66 atoms and repeats every 9.3 Å, with the crystal's lattice held. The vacancy is neutral, since the crystal comes out as a metal. If the real one has a gap, its vacancy may be charged, and have another barrier.", "The potential's own figures and the size corrections come from structures that the learned potential PET-OMat relaxed and DFT didn't. The potential was trained on PBE.", "Each energy has its own size correction, for the strain between the defect and its periodic copies, which the potential finds in a cell of 198 atoms.", "The limiting hop is that of DFT's path, and needn't be the one that sets the potential's own barrier.", "The search follows a limited number of forms and hops, and can miss a lower path.", "Fixed settings of the search for hops, unless a run says otherwise: BFGS relaxes the defect's forms to 0.015 eV/Å or for 150 steps, whichever comes first. Each hop is first relaxed halfway along, in up to 5 of the roomiest ways past the atoms in between. Only hops that may bear on a barrier, and a few more, get a band, by one of those ways. Another way gets one only if its middle lies below that band's top, so a lower way can be missed. A band starts with 5 to 9 images between its ends, and has springs of 1 eV/Å² and the improved tangent. FIRE moves it to 0.3 eV/Å or for 25 steps, and then, with its top image climbing and looser limits for the others, to 0.04 eV/Å or for 80 steps. A band that passes a resting place is split there. A top image that hasn't settled is then moved on its own, by BFGS. A hop is given up if its ends relax to other places, if over 0.12 eV/Å is left on its top image, or if an atom jumps over 2.2 Å between images. In a larger cell BFGS relaxes each form and saddle to 0.01 eV/Å or for 110 steps, with a saddle kept from moving along its band. Any band still running 120 minutes into the search is stopped, and so is any relaxation at 180 minutes.", "Fixed settings of DFT's correction of a hop: it takes up to 10 quasi-Newton steps, which start from the potential's force constants and move no atom over 0.2 Å. They end once the next is predicted to change the energy by under 0.02 eV, or 0.06 after the last that is allowed, and that change is added. A saddle whose first forces reach 0.15 eV/Å (rms) is also tested by a step off it, if any step is left.", "The values leave out spin–orbit coupling.", "The remaining notes are on the crystal's structure and ground state.", "The ground state's two gaps alone don't show whether spin–orbit coupling has inverted the bands.", "Without a U, r²SCAN can turn an insulating oxide or halide with moments into a metal.", "The magnetic orders were compared without spin–orbit coupling, which is strong on Ir, and can change which is lowest.", "r²SCAN can give a metal moments that are too large, or that the real one lacks, and can choose the wrong order."], "caution": "Some of these results are doubtful; see the notes after them.", "values": {"barrier_eV": 1.2, "path_crosses_the_crystal": "in all three directions", "hops_calculated_in_DFT": [{"between": "two O sites", "length_Å": 2.84, "saddle_above_the_lowest_form_eV": 1.2}, {"between": "two O sites", "length_Å": 2.93, "saddle_above_the_lowest_form_eV": 1.23}], "neighbours_of_the_moving_atom": {"at_the_limiting_saddle": "3 Ca at 2.28 Å and 2 Ir at 2.76 Å", "nearest_other_atom_there": "O at 2.95 Å", "nearest_Ca_there_had_they_not_moved": "2.08 Å", "nearest_Ca_when_it_is_on_its_lattice_site": "4 at 2.32 to 2.48 Å"}, "size_correction_in_the_barrier_eV": 0.06, "by_the_learned_potential_alone": {"barrier_eV": 0.9, "energies_along_the_limiting_hop_without_size_correction_eV": [0.0, 0.13, 0.59, 0.92, 0.59, 0.15, 0.01], "limiting_hop_bows_by_Å": 0.2}}, "structure": {"cell": {"a": 9.328, "c": 11.144}, "sites": [["Ca", "6a", 0, 0, 0.25], ["Ca", "18e", 0.3615, 0, 0.25], ["Ir", "6b", 0, 0, 0], ["O", "36f", 0.0321, 0.1918, 0.3959]], "relaxed_in": "r²SCAN", "starting_structure": "a measured one from the Crystallography Open Database"}, "ground_state": {"method": "r²SCAN", "program": "dft", "energy_above_hull_meV_per_atom": 30, "magnetic_order": "ferromagnetic", "kind_of_order_is_decided_in_this_method": false}, "notes_on_the_results": {"notes": ["The path also needs 1 other kind of hop, with a lower saddle, which this calculation left to the potential. The path that was followed crosses the crystal in the ab plane. With other hops, which only the potential followed here and puts no higher than the limiting one, a path crosses the crystal in all three directions.", "The supercell's net moment is 6.0 μB with the vacancy at rest, and 4.0 at the saddle. Each was started from one pattern of spins, and other states of the spins or orbitals, which weren't searched, could shift the barrier.", "On the potential's vacancy and saddle, r²SCAN found forces of 0.11 eV/Å (rms). Relaxing them in r²SCAN moved atoms by up to 0.04 Å. That took 2 steps for the vacancy and 1 step for the saddle.", "Of 7 candidate hops, the potential has a finished band for 4. With no correction for the cell's size, it has the limiting hop's top at 0.92 eV. The lowest hops that this calculation left to the potential are one of 2.87 Å along ⟨2 −1 0⟩, with its top at 0.50 eV; one of 2.85 Å, at 0.77 eV. Those with no finished band include one of 3.29 Å, whose roughly relaxed middle lies at 2.14 eV.", "Joining hops into one network in all three directions takes 1.20 eV, by a calculation that rests partly on structures which only the potential relaxed.", "To the potential this lattice is squeezed, with a mean pressure of 3.4 GPa, which can shift its own values. PET-OMat takes no spins as input, and learned mostly from parallel ones.", "In the supercell the potential has 0.86 eV for the saddle that limits its own easiest path, and on the same structures, with no atom moved, a second potential, MACE-MPA-0, has 0.71 eV.", "The remaining notes are on the crystal's structure and ground state.", "The magnetic order is undecided, since the lowest states are too close to rank with confidence.", "A distortion to a lower symmetry strains the crystal by up to 1.0% and shifts atoms by up to 0.03 Å, which is averaged out in the structure that is given."]}, "run_times": {"this_property": ["The learned potential PET-OMat, relaxations and nudged elastic bands for a vacancy's hops, then single points of the smaller cell in MACE-MPA-0 (65 atoms, at least 4 paths, minima and saddles relaxed again with 197 atoms): 97 s on 16 vCPUs (Intel Xeon).", "The learned potential PET-OMat, finite-difference Hessian to precondition DFT's steps, 3 runs (65 atoms): 28 to 42 s each on 4 vCPUs, summing to 99 s.", "r²SCAN single point, 8 runs (65 atoms, 100 k-points, spin-polarised): 4.0 to 13 min each on 16 vCPUs (AMD EPYC), summing to 67 min.", "Together these used 18 vCPU-hours."]}}